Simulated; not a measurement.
{"series": "Guests in place of Ta at the (10-12) twin boundary of TaN (WC type)", "what_changes": "the guest", "about": "These values are gathered from the members' own records, and the series may have further members that aren't given here. A pair of members is compared in the methods that have both. The methods disagree on it if two put it in opposite orders, each by more than any stated margin, and it's otherwise too close to tell if one is within that margin. Signs are counted likewise. A percentage is null where the mean size is within the margin. Agreement between methods doesn't show that they're right.", "quantities": [{"quantity": "segregation energy, in eV: the guest's lowest form at the boundary less its lowest in the bulk, so negative where it's bound", "methods_and_checks": [{"for": ["Al in place of Ta"], "about": "r²SCAN relaxations, from a learned potential's search, with the other methods as single points on those structures, scaled to their own lattices. They're at 0 K, with one guest in a small periodic cell. A guest is kept to its named sort of site, in the bulk too, though it may prefer another. In our tests on 6 cases in conducting compounds, twice the area moved the lowest segregation energy by 0.03 eV on average (3% of the mean size, and at most 0.05 eV), and the change in the work of separation by 0.02 eV on average (2% of the mean size, and at most 0.03 eV). Harder searches on other potentials found a form over 0.05 eV lower, in the bulk or at the boundary, in 1 of 20 random cases, and on the faces in 1 of 20. The wider cells were of NiAl, RuAl and TiN, the searches were in those, ZrN and TaN, and neither had a silicide or an antisite. The perfect crystal's energy, from which a segregation energy counts, is corrected to a cell of 432 sites, by r²SCAN's change there, in every method. Too few measurements could be compared to pass or fail our segregation energies in conducting compounds. Against the only one, a loosely measured free energy in NiAl, r²SCAN bound the guest too strongly, by 438% of the measured size."}, {"for": ["Si in place of Ta", "Cu in place of Ta"], "about": "r²SCAN relaxations, from a learned potential's search, with the other methods as single points on those structures, scaled to their own lattices. They're at 0 K, with one guest in a small periodic cell. A guest is kept to its named sort of site, in the bulk too, though it may prefer another. In our tests on 6 cases in conducting compounds, twice the area moved the lowest segregation energy by 0.03 eV on average (3% of the mean size, and at most 0.05 eV), and the change in the work of separation by 0.02 eV on average (2% of the mean size, and at most 0.03 eV). Harder searches on other potentials found a form over 0.05 eV lower, in the bulk or at the boundary, in 1 of 20 random cases, and on the faces in 1 of 20. The wider cells were of NiAl, RuAl and TiN, the searches were in those, ZrN and TaN, and neither had a silicide or an antisite. Too few measurements could be compared to pass or fail our segregation energies in conducting compounds. Against the only one, a loosely measured free energy in NiAl, r²SCAN bound the guest too strongly, by 438% of the measured size."}], "members": [{"member": "Al in place of Ta", "r²SCAN": -1.41, "PBEsol": -1.04, "RPBE": -1.07}, {"member": "Si in place of Ta", "r²SCAN": -1.99, "PBEsol": -1.39, "RPBE": -1.7}, {"member": "Cu in place of Ta", "r²SCAN": -1.9, "PBEsol": -1.5, "RPBE": -1.71}], "agreement": {"margin": 0.05, "all methods": {"on_each_member's_sign": {"agree": 3, "disagree": 0}, "on_each_pair's_order": {"agree": 2, "disagree": 1}}, "PBEsol against r²SCAN": {"on_each_member's_sign": {"agree": 3, "disagree": 0}, "on_each_pair's_order": {"agree": 2, "disagree": 1}, "mean_difference": 0.457, "mean_absolute_difference_as_percent_of_the_mean_size": 25.8, "mean_absolute_difference_in_changes_between_members_as_percent_of_their_mean_size": 39.7}, "RPBE against r²SCAN": {"on_each_member's_sign": {"agree": 3, "disagree": 0}, "on_each_pair's_order": {"agree": 2, "disagree": 0, "too_close_to_tell": 1}, "mean_difference": 0.273, "mean_absolute_difference_as_percent_of_the_mean_size": 15.5, "mean_absolute_difference_in_changes_between_members_as_percent_of_their_mean_size": 25.9}}}, {"quantity": "change in the ideal work of separation, in eV for each guest, when the boundary is parted into two free faces, with the guest in its lowest form on or just under either face", "methods_and_checks": ["r²SCAN relaxations, from a learned potential's search, with the other methods as single points on those structures, scaled to their own lattices. They're at 0 K, with one guest in a small periodic cell. A guest is kept to its named sort of site, in the bulk too, though it may prefer another. In our tests on 6 cases in conducting compounds, twice the area moved the lowest segregation energy by 0.03 eV on average (3% of the mean size, and at most 0.05 eV), and the change in the work of separation by 0.02 eV on average (2% of the mean size, and at most 0.03 eV). Harder searches on other potentials found a form over 0.05 eV lower, in the bulk or at the boundary, in 1 of 20 random cases, and on the faces in 1 of 20. The wider cells were of NiAl, RuAl and TiN, the searches were in those, ZrN and TaN, and neither had a silicide or an antisite. Too few measurements could be compared to pass or fail our changes to cohesion in conducting compounds. r²SCAN had the right sign for 0 of 2 guests that mechanical tests find to strengthen NiAl's boundaries, or for 2 of 2 with the guest left where the cut finds it. No other compound was checked."], "members": [{"member": "Al in place of Ta", "note": "In r²SCAN, PBEsol and RPBE, on the faces, the cell without the guest is magnetic, and the guest can change its moments.", "r²SCAN": -1.67, "PBEsol": -1.99, "RPBE": -1.7}, {"member": "Si in place of Ta", "note": "In r²SCAN, PBEsol and RPBE, on the faces, the cell without the guest is magnetic, and the guest can change its moments.", "r²SCAN": -2.18, "PBEsol": -2.48, "RPBE": -2.18}, {"member": "Cu in place of Ta", "note": "In r²SCAN, PBEsol and RPBE, on the faces, the cell without the guest is magnetic, and the guest can change its moments.", "r²SCAN": -1.28, "PBEsol": -1.68, "RPBE": -1.29}], "agreement": {"margin": 0.05, "all methods": {"on_each_member's_sign": {"agree": 3, "disagree": 0}, "on_each_pair's_order": {"agree": 3, "disagree": 0}}, "PBEsol against r²SCAN": {"on_each_member's_sign": {"agree": 3, "disagree": 0}, "on_each_pair's_order": {"agree": 3, "disagree": 0}, "mean_difference": -0.34, "mean_absolute_difference_as_percent_of_the_mean_size": 19.9, "mean_absolute_difference_in_changes_between_members_as_percent_of_their_mean_size": 11.1}, "RPBE against r²SCAN": {"on_each_member's_sign": {"agree": 3, "disagree": 0}, "on_each_pair's_order": {"agree": 3, "disagree": 0}, "mean_difference": -0.0133, "mean_absolute_difference_as_percent_of_the_mean_size": 0.8, "mean_absolute_difference_in_changes_between_members_as_percent_of_their_mean_size": 3.3}}}]}